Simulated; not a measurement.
{"formula": "CaLa5Zn4", "space_group": "P4/mmm", "property": "a calculation that gave no result", "of": {"calculation": "the spins' linear response", "settings": {"transition": "Curie", "functional": "r2SCAN"}}, "method": {"name": "the spins' linear response, for the crystal as relaxed in r²SCAN", "program": "dft"}, "caution": "The crystal's structure or ground state is in some doubt; see the notes after the results.", "structure": {"cell": {"a": 3.793, "c": 20.417}, "sites": [["Ca", "1a", 0, 0, 0], ["La", "1d", 0.5, 0.5, 0.5], ["La", "2h", 0.5, 0.5, 0.143], ["La", "2h", 0.5, 0.5, 0.3183], ["Zn", "2g", 0, 0, 0.2269], ["Zn", "2g", 0, 0, 0.409]], "relaxed_in": "r²SCAN", "starting_structure": "a calculated one from the Alexandria database"}, "ground_state": {"method": "r²SCAN", "program": "dft", "energy_above_hull_meV_per_atom": 18, "magnetic_order": "ferrimagnetic"}, "notes_on_the_results": {"notes": ["The calculation in r²SCAN gave no ordering temperature. The response couldn't be completed, as happens where a moment dies on the finer mesh or the state is unstable, so there are no values.", "The remaining notes are on the crystal's structure and ground state.", "DFT often gives a metal weak moments that the real one lacks, so this one's may not be real."]}, "run_times": {"this_calculation": ["r²SCAN single point (10 atoms, 50 k-points, spin-polarised, light settings): 35 s on 4 vCPUs (AMD EPYC).", "r²SCAN single point with exchange couplings, stopped by an error (10 atoms, 507 k-points, spin-polarised): 3.6 min on 16 vCPUs (AMD EPYC).", "Together these used 60 vCPU-minutes."]}}